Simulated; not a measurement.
{"formula": "BiVSe2", "space_group": "C2", "property": "band gap", "method": {"name": "HSE06, without phonons or spin–orbit coupling", "program": "dft", "known_error": "In our tests HSE06 left no gap in two magnets that are measured to have one of about 1 eV or more."}, "notes": ["The calculation keeps the crystal's symmetry, so it could miss a gap that needs orbitals or charges to order, or atoms to pair.", "The remaining notes are on the crystal's structure and ground state.", "Without a U, r²SCAN can turn an insulating sulfide or selenide with moments into a metal, as r²SCAN did GaV₄S₈ in our tests, though most such metals had no gap in HSE06 either.", "r²SCAN can give a metal moments that are too large, or that the real one lacks, and can choose the wrong order."], "values": {"band_gap_eV": 0.0}, "structure": {"cell": {"a": 17.515, "b": 3.669, "c": 6.171, "beta": 95.57}, "sites": [["Bi", "2a", 0, 0, 0], ["Bi", "2b", 0, 0.3629, 0.5], ["V", "4c", 0.2484, 0.4485, 0.2777], ["Se", "4c", 0.1638, 0.4462, 0.5704], ["Se", "4c", 0.1719, 0.9519, 0.0622]], "relaxed_in": "r²SCAN", "starting_structure": "a calculated one from the Alexandria database"}, "ground_state": {"method": "r²SCAN", "program": "dft", "energy_above_hull_meV_per_atom": 73, "band_gap_eV": 0.0, "band_gap_with_spin_orbit_eV": 0.0, "magnetic_order": "antiferromagnetic"}, "notes_on_the_results": {"notes": ["The remaining notes are on the crystal's structure and ground state.", "Spin–orbit coupling takes the ground state's density of states at the Fermi level from 0.17 to 0.22 per eV per atom."]}, "run_times": {"this_property": ["HSE06 single point with band energies, 2 runs (16 atoms, 50 k-points, bands at 10 k-points, spin-polarised): 18 to 31 min each on 32 vCPUs (AMD EPYC).", "PBEsol+U single point, 4 runs (16 atoms, 8 k-points, spin-polarised): 17 to 25 s each on 4 vCPUs (AMD EPYC), summing to 85 s.", "PBEsol+U search for the lowest filling of the orbitals (16 atoms, 8 k-points, spin-polarised, light settings): 5.9 min on 4 vCPUs (AMD EPYC).", "Together these used 26 vCPU-hours."]}}